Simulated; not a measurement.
{"formula": "Bi6ZnO7(PO4)2", "space_group": "C2", "property": "point defect", "of": {"defect": "Pb on Bi's site", "site": ["Bi", "4c", 0.0709, 1.0072, 0.924]}, "method": {"name": "r²SCAN supercell at one k-point, searched from several starting structures in PBEsol, corrected for its size, and set against HSE06's band edges", "program": "VASP 6.6.1, with our DFT code for the band edges and the permittivity, and pydefect 0.10.1 for the correction", "known_error": "Twenty-four acceptors' levels were 0.26 eV from measured ones on average, and mostly too deep; formation energies were 0.5 eV off for Schottky and Frenkel pairs, nearly all in halides, and a like calculation of neutral oxygen vacancies was 0.8 eV off."}, "notes": ["Spin–orbit coupling is left out, and could move a level in the 6p shell of Pb by half an eV or more, though hardly one in its 6s shell.", "Only the nearest neighbours are listed, so longer bonds may be left out. In such a compound of Bi, HSE06's gap may be too wide as well as too narrow, and the levels' depths err with it. The edges' error also passes into the formation energies of charged states, and of those with a shallow or localised carrier.", "The remaining notes are on the crystal's structure and ground state.", "With spin–orbit coupling a gap in r²SCAN is usually too narrow, so it needn't be nearer the real one than the gap without."], "caution": "Some of these results are doubtful; see the notes after them.", "values": {"host_band_gap_eV": 4.06, "stable_charges": [-1], "further_charges_may_be_stable": true, "transition_levels": [], "formation_energy_with_fermi_level_at_valence_band_top_eV": {"-1": 2.25}, "formation_energy_with_fermi_level_in_mid_gap_eV": 0.22, "growth_for_these_energies": {"favours_the_defect": "most", "chemical_potentials_from_elements_at_0_K_eV": {"Pb": -1.52, "Bi": -1.6}, "in_equilibrium_with": ["O₂ gas at 1000 K and 1 bar", "solid ZnO from the Materials Project", "solid PbBiO(PO₄) from the Materials Project", "solid Bi₁₅O₂₁(PO₄) from the Materials Project"]}}, "structure": {"cell": {"a": 15.232, "b": 5.456, "c": 17.123, "beta": 104.6}, "sites": [["Bi", "4c", 0.0219, 0, 0.4039], ["Bi", "4c", 0.0278, 0.543, 0.7444], ["Bi", "4c", 0.0709, 1.0072, 0.924], ["Bi", "4c", 0.0958, 0.5032, 0.0881], ["Bi", "4c", 0.1429, 0.0201, 0.244], ["Bi", "4c", 0.2083, 0.4855, 0.3904], ["Zn", "4c", 0.1893, 0.9761, 0.77], ["P", "4c", 0.1389, 0.4371, 0.5754], ["P", "4c", 0.2163, 0.4667, 0.8979], ["O", "2a", 0, 0.26, 0], ["O", "2a", 0, 0.7502, 0], ["O", "4c", 0.0229, 0.7373, 0.1612], ["O", "4c", 0.0327, 0.2333, 0.1595], ["O", "4c", 0.0516, 0.3837, 0.6044], ["O", "4c", 0.0688, 0.911, 0.7099], ["O", "4c", 0.0924, 0.7201, 0.3375], ["O", "4c", 0.0944, 0.2102, 0.3365], ["O", "4c", 0.1409, 0.2719, 0.5026], ["O", "4c", 0.1438, 0.7087, 0.5553], ["O", "4c", 0.1754, 0.6945, 0.8462], ["O", "4c", 0.176, 0.4502, 0.9706], ["O", "4c", 0.1808, 0.2386, 0.8438], ["O", "4c", 0.1795, -0.0239, 0.0835], ["O", "4c", 0.2063, 0.4034, 0.2646], ["O", "4c", 0.2222, 0.3598, 0.6449]], "relaxed_in": "r²SCAN", "starting_structure": "a calculated one from the Materials Project"}, "ground_state": {"method": "r²SCAN", "program": "our DFT code", "energy_above_hull_meV_per_atom": 0, "magnetic_order": "none"}, "notes_on_the_results": {"notes": ["Charges from +1 to −1 were calculated, in a supercell of 144 atoms whose images lie 11.2 Å apart. There, at one mean-value k-point, away from Γ, VASP relaxed eleven defect structures with PBEsol, and then, with r²SCAN, the best at each charge that the defect held. A relaxation stops, often at its first step in the second functional, once it is predicted to gain under 4 meV more in the first or 8 meV in the second, and that gain is counted. One that runs out of steps may have up to 50 meV left. The size correction (after Kumagai and Oba) uses a static permittivity of 20 to 38 by axis. Of three sites it is on the one that is lowest at a charge of −1, by 0.12 and 0.22 eV in PBEsol. Its other charges were started only there, and on another site its levels may differ. Of the six sites that Bi has, only three were calculated.", "Aligned by the mean electrostatic potential, HSE06's valence-band top lies 0.60 eV below r²SCAN's, and its conduction-band bottom 0.22 eV above r²SCAN's, whose gap is 3.24 eV with the supercell's settings. These values leave out spin–orbit coupling, which narrows the ground state's gap by 0.39 eV. Unless it is said below, a deep level stays put while those edges move, so its depth changes by that edge's shift.", "At a charge of −1, it has 8 O at 2.46 to 2.91 Å, where Bi had 8 O at 2.22 to 2.90 Å. At a charge of +1, it has 7 O at 2.20 to 2.50 Å, where Bi had 4 O at 2.22 to 2.35 Å.", "The following capture's numbers are only for information, and aren't settled, since the energy of one of its two charges isn't. At a charge of 0 the defect can capture an electron from the conduction-band bottom, which frees 3.17 eV. The atoms then move, by 4.5 amu^½ Å in mass-weighted distance, and give 1.02 eV to phonons, so the emission peaks at 2.15 eV. Of that relaxation, 0.26 eV is the correction for the cell's size, mostly for the ions' polarisation beyond it. The motion and its forces are only those within the cell. By the forces that set off that motion, the phonons' mean energy is 54 meV, and so the Huang–Rhys factor is 19. That makes the band 0.55 eV wide at half its height in the cold, and 0.63 eV at 300 K. The two states' parabolas cross 1.1 eV up, which is the classical barrier to capture without light. Any error in HSE06's gap passes into these energies. This capture is at the level (0/−1), 0.89 eV above the valence-band top and 3.17 eV below the conduction-band bottom. That isn't among the levels above, since the state at a charge of 0 misses being stable by 0.20 eV where it comes nearest. In that state the hole traps itself. 36% of its orbital is on one Pb, with 43% in all on five O nearby. The Pb's 4 bonds to O, of 2.46 to 2.55 Å, shorten by between 0.14 and 0.18 Å. The Pb moves 0.23 Å relative to those neighbours. Farther out, two O at 2.74 to 2.85 Å move most, by 0.28 to 0.31 Å.", "At a charge of +1, but for the move of the valence-band top to HSE06's, holes are bound hardly more deeply than in the perfect crystal, if at all, and may lie on the host. So that charge isn't counted. Whether a charge more positive than −1 is stable isn't known, since that turns on an energy that this method can't give.", "These numbers aren't settled, and are only for information. With the Fermi level at the valence-band top, the formation energy came out at 0.07 eV at a charge of +1 and 1.36 eV at 0. Counted from the valence-band top, the runs put the level (+1/−1) at 1.09 eV.", "O₂ is taken as no richer than at 1000 K and 1 bar, and all else is at 0 K. With the Fermi level less than 1.81 eV below the conduction-band bottom its energy is below zero, so it would form until it had pushed the Fermi level back.", "The remaining notes are on the crystal's structure and ground state.", "The ground state's band edges weren't searched for again with spin–orbit coupling, so its gap with that may be too wide.", "Without spin–orbit coupling, a wide gap in r²SCAN of an oxide of Bi is typically within about 10% of the measured edge of absorption."]}, "run_times": {"this_property": ["Our DFT code, r²SCAN single point, 2 runs (48 atoms): 20 s (25 k-points) and 49 s (80 k-points) on 16 vCPUs (AMD EPYC).", "Our DFT code, HSE06 single point with band energies (48 atoms, 12 k-points, bands at 5 k-points): 7.1 min on 32 vCPUs (AMD EPYC).", "Our DFT code, r²SCAN single point with band energies (48 atoms, 36 k-points, bands at 4 k-points): 28 s on 16 vCPUs (AMD EPYC).", "Our DFT code, r²SCAN DFPT Γ-point phonons, permittivity and Born charges with their ground state (48 atoms, 25 k-points, further k-points of its own for the field's response): 9.5 min on 16 vCPUs (AMD EPYC).", "pydefect, finite-size charge corrections, 17 runs: 2 to 11 s each on 4 vCPUs (AMD EPYC), summing to 82 s.", "Its runs, timed or not, include those on the perfect crystal, and any on an element, but not those behind its hull of competing phases."]}}